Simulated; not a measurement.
{"formula": "Ca2MnBr6", "space_group": "C2/m", "property": "refractive index and optical absorption", "method": {"name": "r²SCAN+U+rVV10 by independent particles, moved to HSE06's gap, without excitons, local fields, phonons or spin–orbit coupling", "program": "dft", "known_error": "We have no test on magnets, and in our tests on 54 other crystals with direct gaps over 1.2 eV, it missed the refractive index measured below the gap by 3% on average."}, "notes": ["In a magnet one shift for all transitions is crude, and those within an ion's own shell, which colour many such crystals, are missing. Local fields would lower the index and the absorption most for light polarised perpendicular to its layers. In our tests on four layered semiconductors, that index less the one within the layers was 0.2 to 0.6 too high, so a large birefringence may be half the real one, and a small one many times too small or of the wrong sign.", "The onsets share the error of HSE06's gap. We have no test on such salts of divalent manganese, and in our tests on ten ionic halides without moments, to which it gave 4 to 6 eV, HSE06 was 1.1 to 2.6 eV narrower than the measured band gap.", "The remaining notes are on the crystal's structure and ground state.", "In our tests on five chlorides and bromides, the gap in r²SCAN with a U was up to 1.5 eV too narrow.", "r²SCAN+U+rVV10 can choose the wrong magnetic order, or give one to a crystal that really has none."], "caution": "The crystal's structure or ground state is in some doubt; see the notes after the results.", "structure": {"cell": {"a": 14.432, "b": 4.088, "c": 9.502, "beta": 102.2}, "sites": [["Ca", "4i", 0.3341, 0, 0.6739], ["Mn", "2a", 0, 0, 0], ["Br", "4i", 0.0228, 0, 0.2891], ["Br", "4i", 0.3085, 0, 0.3633], ["Br", "4i", 0.3705, 0, 0.9834]], "relaxed_in": "r²SCAN+U+rVV10 (U = 1.7 eV on Mn)", "starting_structure": "a calculated one from the Alexandria database"}, "values": {"refractive_index_at_long_wavelengths": 1.83, "electronic_permittivity": 3.33, "refractive_index_at_589_nm": 1.86, "refractive_index_at_589_nm_by_polarisation": {"at 29° from a": 1.84, "at 41° from c": 1.87, "along b": 1.88}, "birefringence_at_long_wavelengths": 0.037, "birefringence_at_589_nm": 0.04, "abbe_number": 33, "onset_of_direct_absorption_at_1_per_μm_eV": 5.38, "onset_above_band_gap_eV": 0.66, "onset_of_direct_absorption_at_10_per_μm_eV": 5.74, "direct_absorption_at_589_nm_per_μm": 0, "efficiency_of_an_ideal_solar_cell_0.5_μm_thick_by_direct_absorption_percent": 0.0}, "ground_state": {"method": "r²SCAN+U+rVV10", "program": "dft", "energy_above_hull_meV_per_atom": 13, "magnetic_order": "antiferromagnetic", "kind_of_order_is_decided_in_this_method": false}, "notes_on_the_results": {"notes": ["Every transition is moved up by 0.68 eV, which makes the least direct gap 4.72 eV, as in HSE06. That is also its band gap.", "The transition across r²SCAN+U+rVV10's least direct gap is forbidden or nearly so: its Kane energy 2|p|²/m is under 0.01 eV. The first transition at that point whose mean Kane energy is 1 eV or more lies 1.39 eV higher.", "Direct absorption that is under 1 per μm, but can still matter in a thick piece, begins at the least direct gap of 4.72 eV.", "Some polarisation reaches 1 per μm at 5.36 eV, and at 5.57 eV all of them do, a spread of 0.22 eV. The first polarisation lies at 16° from a and the last at 33° from c, 86° apart.", "Up to 12 eV, the mean ε₂, smoothed by 0.1 eV, has a peak of 5.6 at 8.7 eV.", "The remaining notes are on the crystal's structure and ground state.", "The magnetic order is undecided, since the lowest states are too close to rank with confidence.", "The gap depends on the order: in r²SCAN+U+rVV10 and on the same k-points, another state, with a net moment of 5.0 μB per formula unit, has a gap that is 0.09 eV narrower."]}, "run_times": {"this_property": ["HSE06 single point with band energies (18 atoms, 12 k-points, bands at 6 k-points, spin-polarised): 61 s on 16 vCPUs (Intel Xeon).", "r²SCAN+U+rVV10 single point with independent-particle optics (18 atoms, 81 k-points, 203 bands, k·p interpolation between the k-points, spin-polarised): 2.4 min on 16 vCPUs (Intel Xeon).", "r²SCAN+U+rVV10 single point with independent-particle optics (18 atoms, 81 k-points, 1 k-point for the optics, 76 empty bands, spin-polarised): 1.8 min on 16 vCPUs (Intel Xeon).", "Together these used 83 vCPU-minutes."]}}